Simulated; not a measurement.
{"formula": "La2MgIrO6", "space_group": "R-3", "property": "relaxed structure and formation energy", "method": {"name": "r²SCAN", "program": "Our DFT code, and our DFT code for spin–orbit coupling, in r²SCAN's locally collinear form", "known_error": "On oxides and halides in our tests, it missed measured formation enthalpies by 0.07 eV per atom and volumes by 1% on average. Its competing phases and elements may have used one too. Put on one zero, their energies agreed within 0.13 meV per atom in nine of ten, but about one magnetic run in fifty ended in another state."}, "notes": ["A learned potential took the relaxation's first steps, and DFT finished it. No distortion of lower symmetry was looked for, except any that an order of spins or orbitals brings, so the crystal may be unstable against one.", "The values with spin–orbit coupling rest on a further run, with no atom moved and the spins started along c. All the others leave it out. In our tests on six compounds, our DFT code and VASP differed by 0.01 eV per atom on average in the coupling's effect on the formation energy.", "The hull is built from a list of measured and predicted phases of these elements, in the same method. Most of those were relaxed by a learned potential and then loosely by DFT, which in a few left the potential's cell as it was.", "In our tests the cohesive energies of 22 transition metals missed by 0.4 eV per atom on average, and a compound carries its elements' errors in proportion.", "Through its 9 O, La shares faces with 1 Mg and 1 Ir, edges with 6 La, 3 Mg and 3 Ir, and corners with 6 La. Through its 6 O, Mg shares faces with 2 La, edges with 6 La, and corners with 6 Ir. Through its 6 O, Ir shares faces with 2 La, edges with 6 La, and corners with 6 Mg.", "The formation energy is relative to double hcp La, hcp Mg, fcc Ir and O₂ molecules.", "Its two gaps alone don't show whether spin–orbit coupling has inverted the bands.", "Without a U, r²SCAN can turn an insulating oxide or halide with moments into a metal.", "The magnetic orders were compared without spin–orbit coupling, which is strong on Ir, and can change which is lowest.", "r²SCAN can give a metal moments that are too large, or that the real one lacks, and can choose the wrong order."], "caution": "Some of these results are doubtful; see the notes after them.", "structure": {"cell": {"a": 5.669, "c": 13.288}, "sites": [["La", "6c", 0, 0, 0.2511], ["Mg", "3a", 0, 0, 0], ["Ir", "3b", 0, 0, 0.5], ["O", "18f", 0.0019, 0.4247, 0.2489]], "relaxed_in": "r²SCAN", "before_relaxation": {"source": "a calculated one from the Alexandria database", "space_group": "R-3", "cell": {"a": 5.714, "c": 13.396}, "sites": [["La", "6c", 0, 0, 0.2516], ["Mg", "3a", 0, 0, 0], ["Ir", "3b", 0, 0, 0.5], ["O", "18f", 0.0028, 0.4201, 0.2494]]}}, "values": {"formation_energy_eV_per_atom": -2.768, "energy_above_hull_meV_per_atom": 7, "cohesive_energy_eV_per_atom": 6.14, "band_gap_eV": 0.0, "states_at_fermi_level_per_eV_per_atom": 0.17, "unenhanced_sommerfeld_coefficient_mJ_per_K2_per_mol_of_atoms": 0.39, "density_g_per_cm3": 7.95, "volume_Å3_per_atom": 12.33, "magnetic_order": "ferromagnetic", "kind_of_order_is_decided_in_this_method": false, "net_moment_μB_per_formula_unit": 1.0, "formation_energy_with_spin_orbit_eV_per_atom": -2.788, "band_gap_with_spin_orbit_eV": 0.18, "dimensions_of_bonding": 3, "is_polar": false, "nearest_neighbours_Å": {"Ir–O": 2.01, "Mg–O": 2.04, "La–O": 2.4}, "neighbours": {"La": "9 O (3 at 2.40, 3 at 2.78 and 3 at 2.79 Å) [3 more O at 3.27 Å]", "Mg": "6 O at 2.04 Å [MgO₆ octahedron]", "Ir": "6 O at 2.01 Å [IrO₆ octahedron, angles 87 to 93°]", "O": "1 Ir at 2.01 Å, 1 Mg at 2.04 Å and 3 La (1 at 2.40, 1 at 2.78 and 1 at 2.79 Å)"}, "shortest_distances_of_other_pairs_Å": {"La–Ir": 3.31, "La–Mg": 3.34, "La–La": 3.93, "Mg–Ir": 3.95}, "lowest_mixture_of_other_formulas": [{"formula": "La5Ir2O12", "space_group": "C2/m", "share_of_atoms": 0.7, "formation_energy_eV_per_atom": -2.809, "structure_is_from": "Alexandria"}, {"formula": "MgO", "space_group": "Fm-3m", "share_of_atoms": 0.2, "formation_energy_eV_per_atom": -2.973, "structure_is_from": "the Materials Project"}, {"formula": "La3Ir3O11", "space_group": "Pn-3", "share_of_atoms": 0.089, "formation_energy_eV_per_atom": -2.205, "structure_is_from": "the Materials Project"}, {"formula": "Ir", "share_of_atoms": 0.011}], "energy_above_that_mixture_meV_per_atom": -10}, "notes_on_the_results": {"notes": ["The states at the Fermi level are averaged over about 0.1 eV. Its bands overlap so little that this average may be what gives it most of them, so they and the Sommerfeld coefficient are only rough.", "The crystal lies 7 meV per atom above another structure of this formula, one from the Materials Project in space group P2_1/c. That structure has a formation energy of −2.775 eV per atom and 12.4 Å³ per atom, and is listed with 20 atoms in its primitive cell. On its own mesh of k-points, that structure's gap is 0.3 eV in r²SCAN (a full calculation may find another magnetic order, and a gap that differs by about 1 eV). The Materials Project or the COD lists a sample in that space group.", "The magnetic order is undecided, since the lowest states are too close to rank with confidence.", "A distortion to a lower symmetry strains the crystal by up to 1.0% and shifts atoms by up to 0.05 Å, which is averaged out in the structure that is given. Before that averaging, Ir has 6 O (4 at 1.99 and 2 at 2.04 Å).", "It has no gap, as the valence and conduction bands overlap, by at least 0.05 eV.", "Spin–orbit coupling takes its largest spin moment from 0.47 to 0.06 μB.", "The run with the coupling has a gap of 0.18 eV, and the ground state has none without it, where one under 0.05 eV counts as none. The spins' common axis was held where it started, and another may be lower in energy.", "With spin–orbit coupling, Ir's spin density can point many ways within each atom, and r²SCAN has no unique form for that. The run with it takes the locally collinear form, which follows the spin's direction at each point. The gap and Ir's spin can depend strongly on that choice, and on the code. The projected form, which is our DFT code's default and takes only the spin along one axis, tends to give narrower gaps, and the multicollinear form wider ones. None is known to be the most accurate. We haven't tested this form's energies or densities of states against another code."]}, "run_times": {"relaxation_and_ground_state": ["The learned potential PET-MAD, first guess at the structure, which DFT may not use (10 atoms): 16 s on 4 vCPUs (AMD EPYC).", "Our DFT code, r²SCAN single point, 4 runs (10 atoms): from 8 s (6×6×6 k-mesh, light settings) to 12 s (6×6×6 k-mesh, spin-polarised, light settings) on 4 vCPUs (AMD EPYC), summing to 40 s.", "Our DFT code, r²SCAN single point, 21 runs (spin-polarised): from 6 s (20 atoms, 108 k-points, light settings) to 79 s (40 atoms, 128 k-points) on 16 vCPUs (AMD EPYC), summing to 7.1 min.", "Our DFT code, r²SCAN relaxation, 8 runs (spin-polarised): from 11 s (10 atoms, 7×7×7 k-mesh, 4 steps) to 5.0 min (40 atoms, 100 k-points, 10 steps) on 16 vCPUs (AMD EPYC), summing to 9.8 min.", "Our DFT code, r²SCAN single point with band energies, 4 runs (10 atoms, 9×9×9 k-mesh, spin-polarised): from 28 s (bands at 75 k-points) to 57 s (bands at 30 k-points) on 16 vCPUs, summing to 2.8 min.", "Our DFT code, r²SCAN single point with band energies (10 atoms, 150 k-points, bands at 20 k-points, with the density of states on a finer mesh, spin-polarised): 2.3 min on 4 vCPUs (Intel Xeon).", "Our DFT code, r²SCAN+SOC single point with band energies (10 atoms, 150 k-points, bands at 20 k-points, with a search for the band edges over many further k-points, with the density of states on a finer mesh): 41 min on 4 vCPUs (Intel Xeon).", "Together these used 8.2 vCPU-hours."]}}